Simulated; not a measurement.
{"formula": "EuCu2Sn2", "space_group": "C2/m", "property": "Mössbauer parameters", "of": {"nucleus": "119Sn"}, "method": {"name": "r²SCAN", "program": "dft", "known_error": "In our tests its isomer shifts missed 27 measured ones by 0.12 mm/s on average, and its splittings were typically a quarter off, and too large for tin(II)."}, "notes": ["The parameters are for atoms at rest. Velocities are for the γ ray of 23.87 keV. The splitting has the sign of eQVzz, for the excited level's tabulated quadrupole moment Q of −132 mb (Stone, IAEA, INDC(NDS)-0833, 2021).", "The hyperfine field rests on the calculated magnetic order, leaves out its orbital and dipolar parts, and isn't given as a value. At Sb in Pd₂MnSb it was 15% too large (Phys. Rev. C 13, OSTI 7362589).", "The isomer shift is against CaSnO₃ or SnO₂, from the density at the nucleus by a straight line that is fitted to the measured shifts of 27 sites. How well it ranks similar crystals hasn't been tested.", "Spin–orbit coupling is left out, which can move the gradients at and beside Eu and Sn. In our tests it moved some heavy elements' by next to nothing, and Bi's in Bi₂Se₃ by over half.", "The gradients are those of the magnetic state, whose order, uneven filling of the orbitals or slight distortion can give a site a gradient or an asymmetry that the structure's symmetry forbids.", "Where the asymmetry is near 1, the signs and Vzz's axis say little.", "The remaining notes are on the crystal's structure and ground state.", "r²SCAN puts Eu's filled 4f levels too high, which narrows the gap of a compound of divalent Eu or closes it, and its volume can be 5% too small.", "r²SCAN can choose the wrong magnetic order in a metal."], "caution": "The crystal's structure or ground state is in some doubt; see the notes after the results.", "values": {"sites": {"Sn": {"isomer_shift_mm_per_s": 1.9, "quadrupole_splitting_mm_per_s": -1.69, "Vzz_1e21_V_per_m2": 18.2, "asymmetry": 0.88, "Vzz_axis": "along a", "contact_hyperfine_field_T": null}}}, "structure": {"cell": {"a": 11.139, "b": 4.3, "c": 4.76, "beta": 109.25}, "sites": [["Eu", "2a", 0, 0, 0], ["Cu", "4i", 0.2567, 0, 0.8559], ["Sn", "4i", 0.3587, 0, 0.4302]], "relaxed_in": "r²SCAN", "starting_structure": "a calculated one from the Materials Project"}, "ground_state": {"method": "r²SCAN", "program": "dft", "energy_above_hull_meV_per_atom": 0, "magnetic_order": "antiferromagnetic"}, "notes_on_the_results": {"notes": ["At Sn the calculation gives a contact hyperfine field of size 6.9 T.", "By Löwdin's projections, Sn's valence shell holds 1.42 s and 3.04 p electrons, of which the p orbital along the axis of Vzz holds 0.84 electrons, and the two across it 1.10 each on average. These counts move charge from anions to cations, so they compare only between sites with like neighbours, and to about 0.03 electron. In our tests such counts followed large changes of a gradient, but not always those of about 10%. In a few test crystals an s electron was worth about +3.6 mm/s of shift, and a p electron −0.4.", "The remaining notes are on the crystal's structure and ground state.", "Learned potentials relaxed some other structures of this formula and put them higher, and DFT didn't calculate them, so one may still be lower.", "Spin–orbit coupling takes the ground state's density of states at the Fermi level from 0.60 to 0.81 per eV per atom. So large a change may come from a sharp peak, and is then unreliable."]}, "run_times": {"this_property": ["r²SCAN single point with electric field gradients, 2 runs (10 atoms, spin-polarised): 56 s (972 k-points) and 4.5 min (1,920 k-points) on 16 vCPUs.", "r²SCAN single point (10 atoms, 450 k-points, spin-polarised): 44 s on 16 vCPUs (AMD EPYC).", "Together these used 98 vCPU-minutes."]}}